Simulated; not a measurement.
{"formula": "K2NiPt3O6", "space_group": "R-3m", "property": "magnetocrystalline anisotropy and orbital moments", "method": {"name": "r²SCAN with spin–orbit coupling, by second variation with a local stand-in for r²SCAN's exchange–correlation kernel in the spins' response", "program": "dft", "known_error": "On 20 ferromagnetic metals in our tests, given their measured structures and orders, it had the measured easy direction for 15 and the anisotropy constant within a factor of two for 10, but another order can reverse its sign."}, "notes": ["These values belong to the calculated collinear order, which may well not be the real one, and another order would have others.", "The finest k-mesh has 1,600 points, with 115 empty bands and a smearing of 0.1 eV.", "The remaining notes are on the crystal's structure and ground state.", "The magnetic orders were compared without spin–orbit coupling, which is strong on Pt, and can change which is lowest.", "r²SCAN+U can choose the wrong magnetic order, or give one to a crystal that really has none."], "caution": "Some of these results are doubtful; see the notes after them.", "structure": {"cell": {"a": 6.081, "c": 18.496}, "sites": [["K", "6c", 0, 0, 0.1661], ["Ni", "3a", 0, 0, 0], ["Pt", "9e", 0.5, 0, 0], ["O", "18h", 0.1614, 0.8386, 0.7218]], "relaxed_in": "r²SCAN+U (U = 2.4 eV on Ni)", "starting_structure": "a calculated one, made by putting other elements into a structure from the Materials Project or the Crystallography Open Database and relaxing it with the learned potential PET-OMat"}, "values": {"anisotropy_constant_MJ_per_m3": null}, "ground_state": {"method": "r²SCAN+U", "program": "dft", "energy_above_hull_meV_per_atom": 54, "magnetic_order": "ferromagnetic", "kind_of_order_is_decided_in_this_method": false}, "notes_on_the_results": {"notes": ["None of the figures below is given as a value, since r²SCAN loses the gap that the crystal has in its ground state.", "Spin–orbit coupling is added to the collinear state by second variation. In r²SCAN the spin moments within atomic spheres are Ni 1.63, Pt 0.36, O 0.13 μB. This calculation leaves out the U, so its moments and gap differ from the ground state's. The net spin moment gives μ₀M = 0.23 T. The magnetic atoms are taken to be those of Ni and Pt.", "The spins come out lying in the plane at right angles to c. Along c they cost 4.76 meV per magnetic atom more, so K = −15.44 MJ/m³, to within about 0.38 from the k-points and their smearing.", "Orbital moments within atomic spheres, in second variation, with the spins along c and then along a, and positive where parallel to the atom's spin: Ni 0.107 and 0.083; Pt 0.140 and 0.130; O 0.008 and 0.010 μB.", "The remaining notes are on the crystal's structure and ground state.", "The magnetic order is undecided, since the lowest states are too close to rank with confidence.", "The crystal comes out as a metal with its U, which suits insulators: a U favours moments, and an order of charges or orbitals that would open a gap can be missed.", "Spin–orbit coupling takes the ground state's density of states at the Fermi level from 0.18 to 0.43 per eV per atom."]}, "run_times": {"this_property": ["r²SCAN single point with force-theorem magnetic anisotropy, 2 runs (12 atoms, 200 k-points, spin-polarised): 61 s and 1.9 min (1,600-point k-mesh for the non-self-consistent bands) on 16 vCPUs (Intel Xeon).", "pymatgen, Ewald sums of magnetic dipoles: 1 s on 4 vCPUs (AMD EPYC).", "Together these used 47 vCPU-minutes."]}}